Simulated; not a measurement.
{"formula": "Fe2TiO5", "space_group": "Cmc2_1", "property": "relaxed structure and formation energy", "method": {"name": "r²SCAN+U (U = 2.5 eV on Fe and 1.4 eV on Ti)", "program": "dft", "known_error": "On oxides and halides with a U in our tests, it missed measured formation enthalpies by 0.03 eV per atom and volumes by 1% on average. Its competing phases and elements may have used any of our builds. Put on one zero, their energies agreed within 0.13 meV per atom in nine of ten, but about one magnetic run in fifty ended in another state."}, "notes": ["A learned potential took the relaxation's first steps, and DFT finished it. No distortion of lower symmetry was looked for, except any that an order of spins or orbitals brings, so the crystal may be unstable against one.", "The hull is built from a list of measured and predicted phases of these elements, in the same method. Most of those were relaxed by a learned potential and then loosely by DFT, which in a few left the potential's cell as it was.", "The energies of the metals with a U, and of O₂, F₂ and Cl₂, each have a shift that is fitted to measured formation enthalpies.", "A label such as Fe1 counts that element's sites, in the structure's order.", "The formation energy is relative to Fe's fitted energy, Ti's fitted energy and O₂'s fitted energy.", "The relaxed crystal is itself among the listed phases, one from the Materials Project.", "Its gap is called direct or indirect in the zone of the magnetic cell, which is twice as large as the crystal's primitive cell and folds its bands.", "In our tests on oxides, the gap in r²SCAN with a U missed measured ones by 0.5 eV on average, and was about as often too wide as too narrow.", "r²SCAN+U can choose the wrong magnetic order, or give one to a crystal that really has none."], "caution": "Some of these results are doubtful; see the notes after them.", "values": {"formation_energy_eV_per_atom": -2.283, "energy_above_hull_meV_per_atom": 19, "band_gap_eV": 2.69, "gap_is_direct": true, "least_direct_gap_eV": 2.69, "density_g_per_cm3": 4.35, "volume_Å3_per_atom": 11.44, "magnetic_order": "antiferromagnetic", "kind_of_order_is_decided_in_this_method": true, "net_moment_μB_per_formula_unit": 0.0, "dimensions_of_bonding": 3, "is_polar": true, "nearest_neighbours_Å": {"Ti–O": 1.83, "Fe–O": 1.9}, "neighbours": {"Fe1 and Fe2": "6 O at 1.90 to 2.24 Å", "Ti": "6 O at 1.83 to 2.13 Å [TiO₆ octahedron, uneven bonds, angles 77 to 103°]", "O1": "1 Ti at 1.83 Å and 2 Fe at 1.95 and 2.03 Å", "O2": "2 Fe at 1.90 and 1.92 Å and 1 Ti at 1.95 Å", "O3": "3 Fe (2 at 2.01 and 1 at 2.12 Å) and 1 Ti at 2.09 Å", "O4": "3 Fe (2 at 1.95 and 1 at 2.11 Å) and 1 Ti at 2.13 Å", "O5": "2 Ti at 1.94 Å (149° apart) and 2 Fe at 2.18 and 2.24 Å"}, "shortest_distances_of_other_pairs_Å": {"Fe–Ti": 2.95, "Fe–Fe": 3.11, "Ti–Ti": 3.73}, "lowest_mixture_of_other_formulas": [{"formula": "Fe2O3", "space_group": "R-3c", "share_of_atoms": 0.625, "formation_energy_eV_per_atom": -1.703, "structure_is_from": "the Materials Project"}, {"formula": "TiO2", "space_group": "I4_1/amd", "share_of_atoms": 0.375, "formation_energy_eV_per_atom": -3.301, "structure_is_from": "the Materials Project"}], "energy_above_that_mixture_meV_per_atom": 19}, "measured": ["Measured on Fe2TiO5 (Cmcm): band gap 2.18 eV.", "Measured on Fe2TiO5 (pseudobrookite, Cmcm): band gap 2.3 eV.", "Measured on Fe2TiO5 (pseudobrookite, Cmcm): band gap 2.3 eV (single crystal, approximate value).", "Measured on Fe2TiO5 (pseudobrookite, Cmcm): density 4.6 g/cm³.", "Measured on Fe2TiO5 (pseudobrookite, Cmcm): density 4.36 g/cm³ (from X-ray cell).", "Measured on Fe2TiO5 (pseudobrookite, Cmcm): formation enthalpy -1753.5 kJ/mol (298 K).", "Measured on Fe2TiO5 (pseudobrookite, Cmcm): formation enthalpy -2.2717 eV/atom (298 K).", "Measured on TiFe2O5 (alloy, Cmcm): smallest direct gap 2.16 eV (diffuse reflectance).", "Measured on TiFe2O5 (C2/c): volume 10.43 Å³/atom (diffraction)."], "structure": {"cell": {"a": 3.734, "b": 9.806, "c": 9.997}, "sites": [["Fe", "4a", 0, 0.138, 0], ["Fe", "4a", 0, 0.189, 0.3184], ["Ti", "4a", 0, 0.133, 0.6289], ["O", "4a", 0, 0.0461, 0.1822], ["O", "4a", 0, 0.0494, 0.4525], ["O", "4a", 0, 0.2364, 0.8112], ["O", "4a", 0, 0.3037, 0.4971], ["O", "4a", 0, 0.3163, 0.1395]], "relaxed_in": "r²SCAN+U (U = 2.5 eV on Fe and 1.4 eV on Ti)", "before_relaxation": {"source": "a calculated one from the Alexandria database", "space_group": "Cmc2_1", "cell": {"a": 3.795, "b": 9.926, "c": 10.051}, "sites": [["Fe", "4a", 0, 0.14, 0], ["Fe", "4a", 0, 0.1916, 0.317], ["Ti", "4a", 0, 0.1314, 0.6275], ["O", "4a", 0, 0.045, 0.1835], ["O", "4a", 0, 0.0503, 0.4537], ["O", "4a", 0, 0.2348, 0.8117], ["O", "4a", 0, 0.3038, 0.4973], ["O", "4a", 0, 0.3159, 0.1398]]}}, "notes_on_the_results": {"notes": ["Through its 6 O, each Fe shares edges with 3 Fe and 3 Ti, and corners with 3 Fe (Fe–O–Fe 137 to 150°) and 1 Ti. Through its 6 O, Ti shares edges with 6 Fe, and corners with 2 Fe and 2 Ti (Ti–O–Ti 149°).", "The TiO₂ in the mixture lies 8 meV per atom below its usual form, which is in space group P4_2/mnm (COD 9001681).", "Another structure of this formula, one from the Materials Project in space group P1, lies 6 meV per atom above the crystal.", "Another structure of this formula, one from the Materials Project in space group Cmcm, lies 9 meV per atom above the crystal.", "In its magnetic order, a distortion shifts atoms by up to 0.01 Å, which is averaged out in the structure that is given.", "Occupations of the d shells' natural orbitals, out of 1 for each spin, with U = 2.5 eV on Fe and 1.4 eV on Ti: Fe1, majority 1.00 × 2, 0.99 × 3 and minority 0.25 × 2, 0.15, 0.09, 0.08; Fe2, majority 1.00 × 2, 0.99 × 3 and minority 0.26, 0.24, 0.14, 0.08 × 2; Ti, majority 0.30, 0.28, 0.20, 0.16, 0.15 and minority 0.29, 0.28, 0.19, 0.15 × 2."]}, "run_times": {"relaxation_and_ground_state": ["The learned potential PET-OMat, first guess at the structure, which DFT may not use (16 atoms): 7 s on 4 vCPUs (Intel Xeon).", "r²SCAN+U single point, 14 runs: from 10 s (16 atoms, 48 k-points, light settings) to 42 s (32 atoms, 24 k-points, spin-polarised, light settings) on 4 vCPUs (AMD EPYC), summing to 5.7 min.", "r²SCAN+U single point, 7 runs (spin-polarised): from 18 s (16 atoms, 240 k-points) to 40 s (32 atoms, 120 k-points) on 16 vCPUs, summing to 2.6 min.", "r²SCAN+U relaxation, 2 runs (spin-polarised, 6 steps): 18 s (16 atoms, 48 k-points) and 29 s (32 atoms, 36 k-points) on 16 vCPUs (AMD EPYC).", "r²SCAN+U single point with band energies, 3 runs (32 atoms, 120 k-points, spin-polarised): from 45 s (bands at 10 k-points) to 1.9 min (bands at 77 k-points) on 16 vCPUs (AMD EPYC), summing to 3.8 min.", "Together these used 2.3 vCPU-hours."]}}